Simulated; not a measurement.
{"formula": "TaAgAu", "space_group": "P4/nmm", "property": "Bader charges", "method": {"name": "r²SCAN, with Bader's analysis of the density", "program": "our DFT code", "known_error": "In our tests on over 100 crystals, our DFT code's and VASP's mean charges of an element differed by 0.01 e in the median, and by about 0.3 e at most, in perchlorates, where our DFT code's match a calculation with all the electrons."}, "notes": ["A Bader charge is not an oxidation state: in a salt it's usually smaller, and in an alloy it also counts how the atoms share the space.", "Our own script averages the atoms' charges, and gives any maximum of the density on a bond between two like atoms of a non-metal or metalloid to those atoms.", "Electrons between the atoms, as in an electride, count as an atom's unless the density has a maximum there.", "The values leave out spin–orbit coupling."], "values": {"mean_charges_e": {"Ta": 0.56, "Ag": 0.06, "Au": -0.62}, "mean_basin_volumes_Å3": {"Ta": 16.3, "Ag": 16.7, "Au": 19.3}}, "structure": {"origin_choice": 2, "cell": {"a": 2.862, "c": 12.776}, "sites": [["Ta", "2c", 0.25, 0.25, 0.0869], ["Ag", "2c", 0.25, 0.25, 0.4179], ["Au", "2c", 0.25, 0.25, 0.7503]], "relaxed_in": "r²SCAN", "starting_structure": "a calculated one from the Alexandria database"}, "ground_state": {"method": "r²SCAN", "program": "our DFT code", "energy_above_hull_meV_per_atom": 26, "magnetic_order": "none"}, "run_times": {"this_property": ["Our DFT code, r²SCAN single point with Bader charges (6 atoms, 864 k-points): 18 s on 4 vCPUs (AMD EPYC)."]}}